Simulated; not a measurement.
{"formula": "TaRuRhPd", "space_group": "Pmmm", "property": "plasma frequency and Fermi velocity", "method": {"name": "r²SCAN", "program": "The DFT code and BoltzTraP2 26.3.1", "known_error": "In our tests on 28 metals, its plasma frequencies missed the measured ones by 13% in the median and were mostly too high, most of all in the magnets Fe and FeSn, at 1.7 and 2.6 times the measured."}, "notes": ["BoltzTraP2 interpolated the bands from 546 irreducible k-points. The sums over the Fermi surface are at 300 K, without spin–orbit coupling. The plasma frequency is Drude's, unscreened. All electrons are taken to have one mean free path λ, which isn't calculated. Correlations that make electrons heavier are left out."], "values": {"plasma_frequency_eV": 5.3, "rms_fermi_velocity_1e5_m_per_s": 4.99, "resistivity_times_mean_free_path_1e-16_ohm_m2": 9.46, "lowest_plasma_frequency_eV": 4.67, "highest_plasma_frequency_eV": 6.0, "resistivity_times_mean_free_path_along_best_axis_1e-16_ohm_m2": 7.41, "resistivity_times_mean_free_path_along_worst_axis_1e-16_ohm_m2": 12.0}, "structure": {"cell": {"a": 3.771, "b": 3.893, "c": 3.99}, "sites": [["Ta", "1a", 0, 0, 0], ["Ru", "1f", 0.5, 0.5, 0], ["Rh", "1d", 0.5, 0, 0.5], ["Pd", "1g", 0, 0.5, 0.5]], "relaxed_in": "r²SCAN", "starting_structure": "a calculated one from the Alexandria database"}, "ground_state": {"method": "r²SCAN", "program": "dft", "energy_above_hull_meV_per_atom": 50, "magnetic_order": "none"}, "notes_on_the_results": {"notes": ["The plasma frequency is 6.00 eV along c, 5.15 along b and 4.67 along a, with a root mean square of 5.30. On their own k-mesh, these sums have 0.63 states per eV and atom at the Fermi level.", "The resistivity times λ is 7.41 × 10⁻¹⁶ Ω m² along c, 10.1 along b and 12.0 along a, with a harmonic mean of 9.46."]}, "run_times": {"this_property": ["r²SCAN single point with band energies, 3 runs (4 atoms, 700 k-points): from 10 s (bands at 219 k-points) to 13 s (bands at 546 k-points) on 4 vCPUs (AMD EPYC), summing to 33 s.", "BoltzTraP2, band interpolation and Boltzmann transport, 2 runs (4 atoms, 6 bands): 10 s (219 irreducible k-points) and 10 s (546 irreducible k-points) on 4 vCPUs (AMD EPYC).", "Together these used 3.5 vCPU-minutes."]}}